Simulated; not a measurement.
{"film": "amorphous Al₂SiO₅", "guest": "Mn", "charge": "+2", "method": "Plane-wave PAW DFT in our DFT code, at Γ, in fixed periodic cells with one added atom of the guest. Many starts were proposed by a learned potential, and r²SCAN found every structure here, with a cutoff of 330 eV, coarse grids and a held total spin. Energies are single points at those structures, with a free spin and the program's search for lower electronic states, in r²SCAN, r²SCAN+rVV10 and PBEsol at 570 eV, and in HSE06 and DD-PBE0 at 510 eV. (The cutoffs are smooth, and the program's warnings quote their upper ends, 10% higher.) Another method may prefer another site, spin or path than r²SCAN's. DD-PBE0 is PBE0 with 1/ε∞ of exact exchange, here 0.39. A full shell with a wide gap was tested for a magnetic state only in r²SCAN. There is no spin–orbit coupling, and no thermal or zero-point term. A cell's highest filled and lowest empty Kohn–Sham levels are given where they lie at the guest, shifted for its images, which can put them outside the gap.", "cells": "The film is modelled by 6 periodic cells, with no surface, which were chosen from 8 for a low energy, a wide gap and few dangling bonds. First the learned potential PET-MAD-S 1.6 quenched them from the melt at a median rate of about 70 K/ps, with springs to keep hot anions from pairing. r²SCAN, in an earlier build of our DFT code, then aged each by keeping whichever of over 100 local disturbances lowered it, and r²SCAN+rVV10 relaxed it to zero stress. This record uses 2 of them.", "check_against_measurements": "This film and charge haven't been checked. In the method's main check, which it missed, singly charged ions' barriers in SiO₂ and As₂Se₃ were about a quarter too low. Six looser comparisons were from 56% too low to 31% too high, and four disputed or doubtful measurements were missed by factors of 2 to 9.", "known_errors": "Cells' barriers scatter by a median 21% of their mean. A missed chain leaves a barrier too high, and a missed site too low. Searched twice as hard from another seed, 11 barriers under 2.8 eV moved by a mean of 7% (37% at worst). Higher ones are usually too high: 11 moved by a mean of 12% (39% at worst), mostly downwards. The RPA, at r²SCAN's structures, differed from 113 full shells' barriers by a mean of 4%, and VASP's r²SCAN from 14 barriers by 1%. In cells four times as large, 9 barriers at charge +1 moved by a mean of 1.4%, and 3 other saddles weren't found again. Real films have rarer and deeper traps, and other defects, than a few small cells do.", "film_alone": {"atoms_in_a_cell": {"Al": 28, "O": 70, "Si": 14}, "density_g_per_cm3": 2.85, "r²SCAN_permittivity_at_Γ_as_a_median_of_three_cells": {"static": 6.53, "optical": 2.55}, "gap_at_Γ_eV": {"r²SCAN": 4.64, "r²SCAN+rVV10": 4.55, "PBEsol": 3.92, "HSE06": 5.75, "DD-PBE0": 7.94}}, "definitions": "A cell's barrier is the highest top on the lowest chain of hops found that takes the guest from its lowest site to a site at least 10 Å away, and counts from the lowest site. The search, in r²SCAN, pulled the guest from the low sites in many directions, ran elastic bands between some of them, converged the saddles that mattered, and relaxed to both sides of each. The other methods were run only at the first site and r²SCAN's one or two highest tops, so they can miss their own highest. It's that atom's own barrier, with no field and no other defect. The charge is the whole cell's, and the barrier has no correction for its images. The film's strain energy is that of its atoms as they stand, with the guest taken away, over the untouched film. Its lasting change compares the last site with the first, each emptied and relaxed. Two of the film's atoms count as bonded up to 0.33 Å over their covalent radii's sum, unless both are Si, Ge, B or P and they share two or more N, O or C neighbours. A bond is listed as broken or made only if their distance also changes by over 0.5 Å, and a metal's contacts with metals, Si or Ge aren't listed.", "this_charge's_mean_energy_over_the_stablest_at_mid-gap_eV": {"r²SCAN": 0.0, "HSE06": 0.0}, "mean_barrier_eV": {"r²SCAN": 2.33, "r²SCAN+rVV10": 2.31, "PBEsol": 2.17, "HSE06": 2.35, "DD-PBE0": 2.49}, "methods_spread_percent_of_r²SCAN's": 14, "methods_agree_on_the_cells'_order": true, "rates": {"about": "log₁₀ of the rate a second of such a move, from each method's mean barrier, with an assumed prefactor of 10¹³ a second, no field, and the film and the charge unchanged. An error of 0.2 eV is 1.5 powers of ten at 400 °C.", "100 °C": {"r²SCAN": -18.5, "r²SCAN+rVV10": -18.2, "PBEsol": -16.3, "HSE06": -18.7, "DD-PBE0": -20.6, "r²SCAN's_slowest_and_fastest_cells": [-20.0, -16.9]}, "400 °C": {"r²SCAN": -4.4, "r²SCAN+rVV10": -4.3, "PBEsol": -3.2, "HSE06": -4.6, "DD-PBE0": -5.6, "r²SCAN's_slowest_and_fastest_cells": [-5.3, -3.6]}}, "by_cell": {"cell 1": {"search": "4 paths that a learned potential proposed, 294 pulls (5 of them drawing together atoms of the film that had lost a bond) and 15 bands met 86 sites and 34 converged saddles, in 10,136 force calls, of which the last 3,970 gained little or nothing.", "barrier_eV": {"r²SCAN": 2.21, "r²SCAN+rVV10": 2.23, "PBEsol": 2.06, "HSE06": 2.17, "DD-PBE0": 2.15}, "r²SCAN": {"lowest_site": {"film's_bonds_changed": {"broken": {"Al–O": 4, "Si–O": 1}, "made": {"Al–O": 5, "Si–O": 1}}, "neighbours_Å": "O 2.02, O 2.10, O 2.12, O 2.38, O 2.58", "guest's_Bader_charge_e": 1.51, "cell's_moment_μB": 5.0, "guest's_Hirshfeld_moment_μB": 4.59, "highest_filled_level": {"over_the_film's_valence_edge_eV": -0.05, "share_on_the_guest": 0.62}, "film's_strain_energy_eV": 2.71, "atoms_within_3.6_Å_of_the_guest_xyz": "O 0.54 -0.65 1.84; O 0.85 -1.07 -1.59; O -1.11 1.67 -0.67; O 0.80 1.93 1.15; O -0.66 -2.49 0.17; Al 1.66 0.76 2.26; Al -1.01 2.67 0.87; O -1.43 -0.04 -2.66; Al 0.30 -2.72 -1.30; Al 0.36 -2.54 1.80; Si -2.11 1.31 -1.92; O -1.97 1.62 1.91; Al 0.20 -0.54 -3.15; O 3.16 0.17 1.25; O 2.41 -2.40 0.76"}, "highest_top": {"distance_from_the_lowest_site_Å": 5.7, "film's_bonds_changed_since_then": {"broken": {"Al–O": 3}, "made": {"Al–O": 2}}, "neighbours_Å": "O 1.90, O 2.09, O 2.15, O 2.59", "guest's_Bader_charge_e": 1.45, "cell's_moment_μB": 5.0, "guest's_Hirshfeld_moment_μB": 4.49, "highest_filled_level": {"over_the_film's_valence_edge_eV": -0.35, "share_on_the_guest": 0.57}, "lowest_empty_level": {"over_the_film's_valence_edge_eV": 2.64, "share_on_the_guest": 0.83}, "film's_strain_energy_eV": 2.78, "atoms_within_3.6_Å_of_the_guest_xyz": "O 1.24 -1.05 1.00; O -0.80 1.17 -1.53; O -1.56 -1.17 -0.90; Si -1.06 -0.31 -2.18; Al 1.45 0.35 2.03; O 1.86 1.62 0.80; O -0.27 0.18 2.67; O 0.45 -0.84 -2.53; O 2.71 -0.67 -1.16; O -1.96 -1.71 1.67; Al -1.18 2.82 -0.93; Al -2.91 -1.34 0.20; O -1.75 2.62 0.68; Si -0.89 -1.35 2.83; Al 2.84 -1.77 0.33; Al 3.27 0.90 -0.41; O 0.52 3.44 -0.64"}, "hops": [{"top_eV": 0.29, "neighbours_at_the_top_Å": "O 1.98, O 2.09, O 2.31, O 2.44", "next_site_eV": 0.11, "neighbours_there_Å": "O 2.01, O 2.15, O 2.15, O 2.33", "guest_moves_Å": 1.4, "film's_largest_move_Å": 0.9}, {"top_eV": 1.83, "neighbours_at_the_top_Å": "O 2.14, O 2.15, O 2.23, O 2.27, O 2.28, O 2.56", "next_site_eV": 0.82, "neighbours_there_Å": "O 2.02, O 2.15, O 2.23, O 2.25, O 2.38, O 2.60", "guest_moves_Å": 2.8, "film's_largest_move_Å": 1.8, "lesser_sites_passed": 2}, {"top_eV": 1.64, "neighbours_at_the_top_Å": "O 1.97, O 2.02, O 2.08, O 2.49", "next_site_eV": 0.26, "neighbours_there_Å": "O 1.97, O 2.04, O 2.18, O 2.26, O 2.52", "guest_moves_Å": 2.6, "film's_largest_move_Å": 0.5}, {"top_eV": 2.21, "neighbours_at_the_top_Å": "O 1.90, O 2.09, O 2.15, O 2.59", "next_site_eV": 0.8, "neighbours_there_Å": "O 2.11, O 2.27, O 2.29, O 2.42, O 2.51", "guest_moves_Å": 6.0, "film's_largest_move_Å": 0.7, "lesser_sites_passed": 3}, {"top_eV": 1.9, "neighbours_at_the_top_Å": "O 2.05, O 2.10, O 2.35, O 2.39", "next_site_eV": 1.79, "neighbours_there_Å": "O 2.00, O 2.04, O 2.29, O 2.33, O 2.62", "guest_moves_Å": 3.7, "film's_largest_move_Å": 1.3, "lesser_sites_passed": 2}], "film's_bonds_changed_at_the_end": {"broken": {"Al–O": 5}, "made": {"Al–O": 2}}, "lasting_change_in_the_film_eV": 0.43}}, "cell 2": {"search": "191 pulls and 6 bands met 60 sites and 15 converged saddles, in 6,198 force calls, of which the last 3,791 gained little or nothing.", "barrier_eV": {"r²SCAN": 2.44, "r²SCAN+rVV10": 2.4, "PBEsol": 2.27, "HSE06": 2.54, "DD-PBE0": 2.82}, "r²SCAN": {"lowest_site": {"film's_bonds_changed": {"broken": {"Al–O": 4, "Si–O": 1}, "made": {"Al–O": 2, "Si–O": 1}}, "neighbours_Å": "O 2.09, O 2.17, O 2.18, O 2.25, O 2.25", "guest's_Bader_charge_e": 1.57, "cell's_moment_μB": 5.0, "guest's_Hirshfeld_moment_μB": 4.59, "highest_filled_level": {"over_the_film's_valence_edge_eV": -0.56, "share_on_the_guest": 0.66}, "lowest_empty_level": {"over_the_film's_valence_edge_eV": 3.16, "share_on_the_guest": 0.73}, "film's_strain_energy_eV": 1.71, "atoms_within_3.6_Å_of_the_guest_xyz": "O -0.43 2.04 -0.18; O 1.16 -1.81 0.27; O -0.71 -1.17 -1.69; O 1.39 0.18 -1.76; O -0.87 0.85 1.89; O -1.93 -1.73 0.56; Si 0.59 -0.92 -2.66; Si -0.80 2.41 1.39; Si -2.16 -1.66 -1.04; Al 2.69 -1.14 0.82; O 3.18 0.40 0.16; O -0.26 -1.35 3.08; Si -1.23 -0.08 3.19; Si 0.66 -3.36 0.13; O -3.15 -0.55 -1.56; Al -0.80 3.13 -1.50"}, "highest_top": {"distance_from_the_lowest_site_Å": 9.7, "film's_bonds_changed_since_then": {"broken": {"Al–O": 2, "Si–O": 1}, "made": {"Al–O": 5, "Si–O": 1}}, "neighbours_Å": "O 2.15, O 2.26, O 2.30, O 2.57", "guest's_Bader_charge_e": 1.56, "cell's_moment_μB": 5.0, "guest's_Hirshfeld_moment_μB": 4.68, "lowest_empty_level": {"over_the_film's_valence_edge_eV": 2.39, "share_on_the_guest": 0.86}, "film's_strain_energy_eV": 2.77, "atoms_within_3.6_Å_of_the_guest_xyz": "O 2.01 0.13 -0.76; O -0.55 -2.16 -0.36; O 1.00 1.91 0.82; O -1.94 -0.82 1.48; O -0.33 -0.47 -2.62; O 1.98 -1.06 1.48; Al -2.26 -1.69 -0.12; Si 2.61 -1.17 0.02; Al 2.22 1.88 -0.52; O -2.61 -0.46 -1.39; O -2.85 1.53 -0.02; O 2.06 -2.54 -0.65; Si 0.65 -3.29 -0.20; Al -1.26 -0.77 3.13; O -0.53 0.75 3.47"}, "hops": [{"top_eV": 0.93, "neighbours_at_the_top_Å": "O 2.03, O 2.17, O 2.23, O 2.41, O 2.50, O 2.65", "next_site_eV": 0.67, "neighbours_there_Å": "O 2.12, O 2.17, O 2.32, O 2.32, O 2.40", "guest_moves_Å": 3.2, "film's_largest_move_Å": 0.7, "lesser_sites_passed": 1}, {"top_eV": 1.35, "neighbours_at_the_top_Å": "O 2.11, O 2.21, O 2.22, O 2.57, O 2.65", "next_site_eV": 1.14, "neighbours_there_Å": "O 2.09, O 2.09, O 2.21, O 2.23, O 2.25", "guest_moves_Å": 2.1, "film's_largest_move_Å": 0.5}, {"top_eV": 1.43, "top_is": "the highest point of a pull or a band, as no saddle converged", "neighbours_at_the_top_Å": "O 2.07, O 2.08, O 2.20, O 2.22, O 2.24", "next_site_eV": 0.95, "neighbours_there_Å": "O 2.07, O 2.07, O 2.19, O 2.23, O 2.24", "guest_moves_Å": 0.1, "film's_largest_move_Å": 1.1}, {"top_eV": 1.38, "neighbours_at_the_top_Å": "O 1.90, O 2.08, O 2.14, O 2.47", "next_site_eV": 0.86, "neighbours_there_Å": "O 2.14, O 2.15, O 2.19, O 2.32, O 2.41", "guest_moves_Å": 3.6, "film's_largest_move_Å": 0.5, "lesser_sites_passed": 1}, {"top_eV": 2.16, "neighbours_at_the_top_Å": "O 1.94, O 2.06, O 2.14, O 2.43, O 2.52", "next_site_eV": 1.55, "neighbours_there_Å": "O 2.02, O 2.05, O 2.10, O 2.37, O 2.52", "guest_moves_Å": 3.4, "film's_largest_move_Å": 0.4}, {"top_eV": 2.44, "neighbours_at_the_top_Å": "O 2.15, O 2.26, O 2.30, O 2.57", "next_site_eV": 1.87, "neighbours_there_Å": "O 2.06, O 2.16, O 2.18, O 2.40, O 2.49", "guest_moves_Å": 2.6, "film's_largest_move_Å": 0.8}], "film's_bonds_changed_at_the_end": {"broken": {"Al–O": 2, "Si–O": 1}, "made": {"Al–O": 5, "Si–O": 1}}, "lasting_change_in_the_film_eV": 0.0}}}, "run_times": ["further relaxations at one charge, in r²SCAN at the searches' cutoff, in our DFT code, 2 runs (113 atoms): 102 to 199 s each on one H100.", "a stretch of the search for hops, in r²SCAN at the searches' cutoff, in our DFT code, 3 runs (113 atoms): 556 to 1,225 s each on one H100.", "searches for saddles and their ends with a learned potential, and not DFT, 2 runs (113 atoms): 288 to 406 s each on one shared H100.", "saddles from proposed paths, in r²SCAN at the searches' cutoff, in our DFT code (113 atoms): 77 s on one H100.", "bands that could complete a lower chain, in r²SCAN at the searches' cutoff, in our DFT code (113 atoms): 63 s on one H100.", "single points in r²SCAN, with the search for lower states, in our DFT code, 7 runs (112 to 113 atoms): 83 to 511 s each on 8 vCPUs (AMD EPYC 9755).", "single points in r²SCAN, then r²SCAN+rVV10, then PBEsol, with the search for lower states, in our DFT code, 4 runs (113 atoms): 177 to 238 s each on 8 vCPUs (AMD EPYC 9755).", "single points in HSE06, then DD-PBE0, with the search for lower states, in our DFT code, 4 runs (113 atoms): 25 to 42 s each on one H100.", "relaxations of the film with the guest taken out, in r²SCAN at the searches' cutoff, in our DFT code, 2 runs (112 atoms): 150 to 308 s each on 4 vCPUs (AMD EPYC 9755)."]}